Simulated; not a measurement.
{"formula": "Sc4RuPt2", "space_group": "R-3m", "property": "plasma frequency and Fermi velocity", "method": {"name": "r²SCAN", "program": "The DFT code and BoltzTraP2 26.3.1", "known_error": "In our tests on 28 metals, its plasma frequencies missed the measured ones by 13% in the median and were mostly too high, most of all in the magnets Fe and FeSn, at 1.7 and 2.6 times the measured."}, "notes": ["BoltzTraP2 interpolated the bands from 169 irreducible k-points. The sums over the Fermi surface are at 300 K, without spin–orbit coupling. The plasma frequency is Drude's, unscreened. All electrons are taken to have one mean free path λ, which isn't calculated. Correlations that make electrons heavier are left out."], "structure": {"cell": {"a": 4.554, "c": 22.307}, "sites": [["Sc", "6c", 0, 0, 0.1248], ["Sc", "6c", 0, 0, 0.3759], ["Ru", "3a", 0, 0, 0], ["Pt", "6c", 0, 0, 0.2506]], "relaxed_in": "r²SCAN", "starting_structure": "a calculated one from the Alexandria database"}, "values": {"plasma_frequency_eV": 4.16, "rms_fermi_velocity_1e5_m_per_s": 5.07, "resistivity_times_mean_free_path_1e-16_ohm_m2": 14.9, "lowest_plasma_frequency_eV": 4.05, "highest_plasma_frequency_eV": 4.36, "resistivity_times_mean_free_path_along_best_axis_1e-16_ohm_m2": 14.3, "resistivity_times_mean_free_path_along_worst_axis_1e-16_ohm_m2": 15.2}, "ground_state": {"method": "r²SCAN", "program": "dft", "energy_above_hull_meV_per_atom": 9, "magnetic_order": "none"}, "notes_on_the_results": {"notes": ["The plasma frequency is 4.05 eV in the ab plane and 4.36 along c, with a root mean square of 4.16. On their own k-mesh, these sums have 0.49 states per eV and atom at the Fermi level.", "The resistivity times λ is 15.2 × 10⁻¹⁶ Ω m² in the ab plane and 14.3 along c, with a harmonic mean of 14.9."]}, "run_times": {"this_property": ["r²SCAN single point with band energies, 2 runs (7 atoms, 392 k-points): 15 s (bands at 58 k-points) and 22 s (bands at 169 k-points) on 4 vCPUs (AMD EPYC).", "r²SCAN single point with band energies (7 atoms, 392 k-points, bands at 320 k-points): 13 s on 16 vCPUs (AMD EPYC).", "BoltzTraP2, band interpolation and Boltzmann transport, 2 runs (7 atoms, 3 bands): 4 s (169 irreducible k-points) and 5 s (58 irreducible k-points) on 4 vCPUs (AMD EPYC).", "Together these used 6.5 vCPU-minutes."]}}